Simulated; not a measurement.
{"formula": "Dy2GeTaN5", "space_group": "Cmc2_1", "property": "band gap", "method": {"name": "HSE06, without phonons or spin–orbit coupling, but for the values that name the coupling", "program": "our DFT code", "known_error": "In our tests on six semiconductors with 4f electrons in the core, HSE06's gap was narrower than the measured one, mostly an edge of absorption, by 0.35 eV on average and by up to 0.6."}, "notes": ["HSE06's band edges were sought on its k-mesh, at points where the ground state's bands lie at or near their edges, and where its own levels pointed to a narrower gap. So a place that symmetry doesn't fix is usually taken from those bands, and is only rough.", "Real 4f levels can lie within the gap, and absorb light below it.", "Coordinates of k are in the reciprocal axes of the conventional cell.", "The remaining notes are on the crystal's structure and ground state.", "Dy is calculated as trivalent, with its 4f electrons held in the core, so their moment and levels are left out. Its PAW file is pslibrary's, regenerated with an added f projector that was set by agreement with VASP.", "The ground state's values with spin–orbit coupling are our DFT code's without it, plus the changes that VASP finds in r²SCAN, since our DFT code can't add it with our PAW files that hold 4f electrons in the core."], "structure": {"cell": {"a": 3.156, "b": 13.593, "c": 10.084}, "sites": [["Dy", "4a", 0, 0.1173, 0], ["Dy", "4a", 0, 0.1299, 0.4303], ["Ge", "4a", 0, 0.492, 0.2379], ["Ta", "4a", 0, 0.2242, 0.7066], ["N", "4a", 0, 0.0578, 0.6652], ["N", "4a", 0, 0.2858, 0.0687], ["N", "4a", 0, 0.2971, 0.3422], ["N", "4a", 0, 0.3699, 0.7023], ["N", "4a", 0, 0.4999, 0.4206]], "relaxed_in": "r²SCAN", "starting_structure": "a calculated one from the Alexandria database"}, "values": {"band_gap_eV": 1.09, "gap_type": "indirect", "valence_top_at": "Γ", "conduction_bottom_at": "zone-boundary point k = (0, 1, 0)", "least_direct_gap_eV": 1.4, "least_direct_gap_at": "near k = (0, 0.55, 0)", "band_gap_with_spin_orbit_eV": 1.08, "least_direct_gap_with_spin_orbit_eV": 1.38}, "ground_state": {"method": "r²SCAN", "program": "our DFT code", "energy_above_hull_meV_per_atom": 0, "band_gap_eV": 0.59, "band_gap_with_spin_orbit_eV": 0.57, "magnetic_order_without_4f_moments": "none"}, "notes_on_the_results": {"notes": ["The gap with spin–orbit coupling is HSE06's, less the 0.01 eV that the coupling takes from the gap in VASP's r²SCAN on this structure. That is only an estimate. The least direct gap with it is estimated in the same way. The coupling can't be added in our DFT code, since our PAW files with 4f electrons in the core are only scalar-relativistic."]}, "run_times": {"this_property": ["Our DFT code, HSE06 single point with band energies (18 atoms, 80 k-points, bands at 1 k-point): 4.2 min on 16 vCPUs (Intel Xeon)."]}}